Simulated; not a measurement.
{"formula": "CuP2Se", "space_group": "Pbca", "property": "point defect", "of": {"defect": "P vacancy", "site": ["P", "8c", 0.1959, 0.52, 0.996]}, "method": {"name": "DD-RSH-CAM supercell at one k-point, with the atoms held where r²SCAN+rVV10 left them after a search in PBEsol, and corrected for its size", "program": "VASP 6.6.1, with our DFT code for the band gap and the permittivities, and pydefect 0.10.1 for the correction"}, "notes": ["Charges from +3 to −3 were calculated, in a supercell of 128 atoms whose images lie 12.9 Å apart. There, at one mean-value k-point, away from Γ, VASP relaxed 23 defect structures with PBEsol, and then, with r²SCAN+rVV10, the best at each charge that the defect held. A relaxation stops, often at its first step in the second functional, once it is predicted to gain under 4 meV more in the first or 8 meV in the second, and that gain is counted. One that runs out of steps may have up to 50 meV left. The size correction (after Kumagai and Oba) uses a static permittivity of 10.3 to 14.8 by axis. Of two sites it is on the one that is lowest at a charge of +1, by 0.00 eV in PBEsol. Its other charges were started only there, and on another site its levels may differ.", "The remaining notes are on the crystal's structure and ground state.", "r²SCAN+rVV10 puts Cu's and Ag's filled d levels too high, so such a compound's gap is typically 0.6 to 1.1 eV too narrow, and can close."], "caution": "Some of these results are doubtful; see the notes after them.", "structure": {"cell": {"a": 5.596, "b": 6.492, "c": 16.638}, "sites": [["Cu", "8c", 0.1613, 0.0742, 0.1205], ["P", "8c", 0.1975, 0.7161, 0.4072], ["P", "8c", 0.1959, 0.52, 0.996], ["Se", "8c", 0.0095, 0.7447, 0.6807]], "relaxed_in": "r²SCAN+rVV10", "starting_structure": "a calculated one from the Materials Cloud three-dimensional crystals database, as copied in the data set Massive Atomic Diversity"}, "values": {"host_band_gap_eV": 1.51, "stable_charges": [0, -1, -2], "further_charges_may_be_stable": true, "transition_levels": [{"charges": "0/-1", "above_valence_band_eV": null, "below_conduction_band_eV": null}, {"charges": "-1/-2", "above_valence_band_eV": 1.14, "below_conduction_band_eV": 0.37}]}, "ground_state": {"method": "r²SCAN+rVV10", "program": "our DFT code", "energy_above_hull_meV_per_atom": 0, "magnetic_order": "none"}, "notes_on_the_results": {"notes": ["VASP then ran DD-RSH-CAM on five of the defect's structures and on the perfect cell, with the atoms held. Those are the states that were stable in r²SCAN or might become so, and the hybrid hasn't tested any other charge. The valence-band top is the perfect cell's highest level, moved by r²SCAN's step from its k-point to the true top, and the gap of 1.5 eV is DD-RSH-CAM's by our DFT code. DD-RSH-CAM's share of exact exchange falls from 100% at short range to 8% at long range, which is the inverse of the crystal's electronic permittivity, and is half way between at 0.4 Å. In our tests DD-RSH-CAM gives Cu₂O its measured gap, but makes those of CuCl, CuBr and CuI 0.5 to 0.8 eV too wide.", "A carrier is widely spread in the hybrid. In so small a cell its exchange with itself and the size correction then make its level too deep, so that isn't settled. In our tests such acceptors came out 0.15 to 0.35 eV deeper than measured.", "A charge of +1 isn't counted, since its last carriers are probably the band's own, which only so small a cell holds near the defect.", "As the Fermi level rises through the gap, the defect's charge seems to go from +1 to 0, then −1, then −2. (+1/0) isn't settled, and came out 0.08 eV above the valence-band top and 1.43 eV below the conduction-band bottom. (0/−1) isn't settled, and came out 0.51 eV above the valence-band top and 1.00 eV below the conduction-band bottom. (−1/−2) lies 1.14 eV above the valence-band top and 0.37 eV below the conduction-band bottom.", "Counting from the valence-band top, the study from r²SCAN+rVV10's energies, in HSE06's gap of 1.5 eV, has (0/−1) at 0.15 eV; (−1/−2) at 1.19 eV. That puts (0/−1) 1.32 eV and (−1/−2) 0.27 eV below HSE06's conduction-band bottom. Not all of that study's levels are settled.", "At a charge of +1, one Cu atom nearby moves 1.6 Å towards the site, and then has 3 P at 2.35 to 2.44 Å and 2 Se at 2.55 to 2.71 Å. At a charge of 0, with one unpaired electron and 49% of the atoms' spin on two P, one Se and three Cu, one Cu atom nearby moves 1.6 Å towards the site, and then has 3 P at 2.34 to 2.44 Å and 2 Se at 2.55 to 2.73 Å. At a charge of −1, one Cu atom nearby moves 1.7 Å towards the site, and then has 3 P at 2.32 to 2.41 Å and 2 Se at 2.55 to 2.75 Å. At a charge of −2, with one unpaired electron and 50% of the atoms' spin on one P and one Cu, one Cu atom nearby moves 1.8 Å, into the empty site, and then has 3 P at 2.33 Å and 1 Se at 2.62 Å.", "At a charge of +1 a carrier has a wide orbital, which in so small a cell gains up to 0.12 eV too much by exchange with itself, so it may be bound that much less.", "At a charge of −2 it has in effect become Cu on P's site beside a vacancy of Cu. No barrier to that change was calculated, so a plain vacancy may persist, with other levels. Only the nearest neighbours are listed, so longer bonds may be left out."], "on_the_method": {"known_error": "This sort of defect wasn't checked systematically, but donors' levels deeper than 0.1 eV were 0.4 eV from measured ones on average, and anion vacancies' 0.2 eV."}}, "run_times": {"this_property": ["Our DFT code, r²SCAN DFPT permittivity and Born charges with their ground state (32 atoms, 40 k-points, further k-points of its own for the field's response): 2.6 min on 16 vCPUs (AMD EPYC).", "Our DFT code, RPA@r²SCAN dielectric matrix at one q-point with its ground state (32 atoms, 2 k-points, 2,522 empty bands, 100 eV screening cutoff): 2.7 min on 16 vCPUs (AMD EPYC).", "Our DFT code, DD-RSH-CAM single point (32 atoms, 30 k-points): 6.1 min on 32 vCPUs (AMD EPYC).", "Our DFT code, DD-RSH-CAM's screened stand-in single point with band energies (32 atoms, 30 k-points, bands at 4 k-points): 1.8 h on 32 vCPUs (AMD EPYC).", "Our DFT code, r²SCAN single point (32 atoms, 18 k-points): 38 s on 4 vCPUs (Intel Xeon).", "Our DFT code, r²SCAN single point (32 atoms, 72 k-points): 14 s on 16 vCPUs (AMD EPYC).", "Our DFT code, r²SCAN single point with band energies, 3 runs (32 atoms, 40 k-points): from 19 s (bands at 23 k-points) to 37 s (bands at 79 k-points) on 16 vCPUs (AMD EPYC), summing to 80 s.", "Our DFT code, HSE06 single point with band energies (32 atoms, 30 k-points, bands at 4 k-points): 69 min on 32 vCPUs (AMD EPYC).", "Our DFT code, r²SCAN single point with band energies (32 atoms, 36 k-points, bands at 4 k-points): 17 s on 16 vCPUs (AMD EPYC).", "Our DFT code, r²SCAN DFPT Γ-point phonons, permittivity and Born charges with their ground state (32 atoms, 40 k-points, further k-points of its own for the field's response): 4.0 min on 16 vCPUs (AMD EPYC).", "pydefect, finite-size charge corrections, 28 runs: 2 to 4 s each on 4 vCPUs (AMD EPYC), summing to 81 s.", "Its runs, timed or not, include those on the perfect crystal, and the semilocal search for the defect's structures."]}}